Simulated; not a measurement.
{"formula": "PtHg", "space_group": "P4/mmm", "property": "sound speeds, the Debye temperature, and rough estimates of the thermal conductivity", "method": {"name": "Christoffel's equation for sound, starting from the crystal as relaxed in PBE", "program": "dft", "run_in": "PBE", "by_quantity": ["Debye temperature, longitudinal speed of sound, transverse speed of sound: PBE, from the elastic constants"], "in_general": "The elastic constants, from strained cells in the ground state's own method, give the speeds and the Debye temperature. Cahill's model gives the conductivity of a glass, and Slack's formula a rough one for the crystal, with no scattering calculated and the anharmonicity guessed from Poisson's ratio. In our test on 51 measured crystals, with r²SCAN's elastic constants, Slack's was typically off by a factor of 2.6, either way. The ground state's own program gives the stresses. Our own scripts fit the elastic constants to them, and apply the published formulas."}, "structure": {"cell": {"a": 3.031, "c": 3.934}, "sites": [["Pt", "1a", 0, 0, 0], ["Hg", "1d", 0.5, 0.5, 0.5]], "relaxed_in": "PBE", "starting_structure": "a measured one from the Crystallography Open Database"}, "values": {"longitudinal_sound_speed_of_a_polycrystal_in_km/s": 3.26, "shear_sound_speed_of_a_polycrystal_in_km/s": 1.38, "Debye_mean_of_the_sound_speeds_in_km/s": 1.55, "highest_sound_speed_in_any_direction_in_km/s": 3.37, "lowest_sound_speed_in_any_direction_in_km/s": 1.15, "acoustic_impedance_of_a_polycrystal_in_MRayl": 59.2, "Debye_temperature_from_the_elastic_constants_in_K": 176, "least_lattice_thermal_conductivity_at_300_K_by_Cahill's_model_in_W/(m_K)": 0.47, "lattice_thermal_conductivity_at_300_K_by_Slack's_formula_in_W/(m_K)": null}, "notes_on_the_results": {"notes": ["Sound, from the elastic constants by the DFT code's PBE: in a polycrystal 3.26 km/s lengthwise and 1.38 in shear, from a bulk modulus of 147 GPa, a shear modulus of 34.6 GPa and a density of 18.18 g/cm³. Its acoustic impedance is 59.2 MRayl.", "The three waves' speeds in km/s are 3.37, 1.44 and 1.15 along a; 3.19, 1.44 and 1.44 along c. Over all directions they range from 1.15 to 3.37.", "Debye temperature: 176 K, from a mean speed of 1.55 km/s, which is over the single crystal's directions and weights the slowest waves most.", "Cahill's model gives 0.47 W/(m K) at 300 K for the conductivity that its lattice would have as a glass, which is roughly the least that it could have.", "In PBE it is a metal, whose electrons carry and scatter heat, so Slack's estimate is left out."]}, "run_times": {"this_calculation": ["PBE relaxation in a fixed cell for the elastic constants, 4 runs (2 atoms, 15,309 k-points, 1 step): 6 to 14 s each on 16 vCPUs, summing to 36 s."]}}